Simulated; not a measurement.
{"property": "capture of carriers at a defect's level", "host": "wurtzite GaN", "formula": "GaN", "space_group": "P6_3mc", "defect": "Cd on a site of Ga next to P on a site of N", "symbol": "Cd_Ga–P_N", "level": "(+1/0)", "series": ["Capture at the levels of Cd_Ga–P_N in wurtzite GaN", "Capture at the (+1/0) level of Cd_Ga in wurtzite GaN, alone and with a neighbouring defect", "Capture at the (+1/0) level of P_N in wurtzite GaN, alone and with a neighbouring defect"], "method": "Every value is calculated by DFT, and not measured, in our plane-wave PAW DFT code. Each is under its method's name: the screened hybrid HSE06; DD-r²SCAN, which is r²SCAN with a share of 1/ε∞ = 0.184 of unscreened exact exchange; the middle-range hybrid HISS; or plain r²SCAN, whose gap is too narrow. The cell has 156 sites, on r²SCAN's lattice, with one mean-value k-point and smooth cutoffs centred on 480 eV (HSE06 and HISS) and 510 eV (DD-r²SCAN and r²SCAN). Each charge's start came from a search of many sites, shapes and spins in r²SCAN and HSE06, on an earlier build. HSE06 relaxed those starts. To find two states that a downhill path joins, one charge's structure is then given the other charge and relaxed. Each method relaxed both states at those spins, and followed each along the line through the minima, with closed shells kept unpolarised. Lower electronic states were searched for at both minima's structures, and not at the other points. The points take a looser SCF tolerance than the default, which moved a test's energy by under 0.2 meV. Where the carrier leaves its orbital on the defect, the difference of the two curves is extended as a straight line. Levels have Kumagai and Oba's correction (Phys. Rev. B 89, 195205), and count from that method's own band edges. The ions beyond the cell are added, as a second vibration that a point charge displaces, to the relaxation energies, Huang–Rhys factors, light, barriers and cross-sections. Cross-sections follow Alkauskas, Yan and Van de Walle (Phys. Rev. B 90, 075202), on each method's anharmonic curves. All take HSE06's electron–phonon coupling with the bands within 26 meV of the edge, uncorrected for the cell's charge, and a point charge's Sommerfeld factor at HSE06's harmonic mean mass. That analysis is by our own code. There is no spin–orbit coupling, dispersion term, vibrational entropy or narrowing of the gap by vibrations.", "lab_check": {"result": "This kind missed most of the marks that were set before it was compared with measurements. Only its levels passed. The figures are HSE06's, mostly for Si, Ge and GaN, and no gate oxide or silicon nitride was checked.", "levels": "Passed in HSE06 and DD-r²SCAN, and missed in the other two. 55 of 57 were found, and missed by 0.13 eV on average (10% of the gap), and by up to 0.67. DD-r²SCAN's missed by 0.13, HISS's by 0.18 and r²SCAN's by 0.28. Differences within a host missed by 0.14 eV, which is 90% of their mean size, though those over 0.2 eV had the right sign in 93% of pairs. The only three in oxides (Ga₂O₃ and ZnO) were all about 0.4 eV too shallow (34 to 71% of their depth). HSE06's gaps of GaN and AlN are 8% too narrow, and the other hybrids' 5 to 16% too wide. Oxides' gaps may be further off.", "relaxation_energies": "Missed. 20 were too large by 0.17 eV on average (53% of the measured mean), as an offset and not a factor, and the other hybrids' were larger still. In GaN about 0.07 eV of that comes from how the measured ones are defined. Changes within a host were good to 28%, and those over 0.1 eV had the right sign in 96% of pairs. Ten phonon energies were 37% too low, largely as they leave out the ions beyond the cell.", "light": "Missed. All 16 energies were too low, by 0.45 eV on average (17%; DD-r²SCAN's missed by 12% and HISS's by 11%) and by up to 1.3 in ZnO, though changes over 0.2 eV within a host all had the right sign. Ten widths in GaN were within 11% on average, but their order was unreliable.", "cross_sections": "Missed badly. 30 of 44 got a value. The 16 that release under three times their relaxation energy were off by a median factor of 10, and by up to 10⁵. The other 14 were off by a median factor of about 6,000, and by up to 10¹⁰ or more, nearly all too low, as were all 7 at attractive centres.", "barriers": "Missed. The cross-sections' own had a value for only 11, which missed by 0.02 eV on average, or as much as their size. Of the 16 classical barriers on the curves, 8 were under 0.1 eV, and the rest were 0.12 to 2.3 eV. So a high barrier or a small cross-section here doesn't show that the real capture is slow."}, "known_error": "A random sample, of 69 levels of 25 defects, was repeated in HSE06 in a cell about twice as large, at one k-point. In gaps over 2 eV the levels moved by 0.3% of the gap on average, the relaxation energies by 1.5% of their mean and the barriers by 5% of theirs. In narrower gaps those were 1.3%, 7% and 27%, the last mostly in a few cases. Cross-sections typically moved under twofold, but at worst by over 10⁵ (in Ge). By the later, fuller set of those repeats, about one in nine distances between the minima, and one in seven Huang–Rhys factors, moved by 10% or more. Searching 26 crossings in all coordinates changed their barriers by about 20% of their mean, and lowered 5 by over 0.1 eV. In a small cell, VASP's HSE06 repeated 172 sums of the two relaxation energies to 0.3% of their mean in the wider gaps, and to 0.5% in the narrower. In one more it ended in another electronic state, and was 55% higher. A barrier that rests on an extended curve is rough. Searching 61 defects again, with three times the random moves, found a lower state at 7 of their 183 stable charges (4%).", "definitions": "Q is the mass-weighted distance along the straight line from the higher charge's minimum (x = 0) to the lower's (x = 1). A charge's relaxation energy is its energy at the other's structure above its own minimum. Its phonon energy is from the cell's curvature along Q about that minimum, and its Huang–Rhys factor counts the phonons in its relaxation. A barrier on the curves is the least classical energy at which the two states meet, with the carrier at its band's edge. Tunnelling or a crossing off the line can make a real activation energy far lower, and a repulsive centre's field adds to it. Marcus's is (released − λ)²/4λ, for the mean relaxation energy λ, where the two are within twofold. A capture is inverted if it releases more than the final charge's relaxation energy. Light's energies are vertical ones, between the level and that band's edge. They're given where they lie in the gap and both charges keep the carrier on the defect, and don't show that it glows. A width is at half height, for a Gaussian. It takes one vibration along the line for all those in the cell, and so is narrower than they would give wherever soft and stiff ones both take part. A cross-section is for direct capture by many phonons alone, into one final structure, and is the coefficient over √(3kT/m), with the density-of-states mass. It leaves out capture through excited or hydrogen-like states, other vibrations, Auger capture and light, so a real one can be far larger. The carrier is taken to be in its band, though many oxides trap holes by themselves. A host's atom between the sites, with an empty site beside it, has sometimes just swung aside by about 1 Å, with its bonds whole. A small v is a vacancy.", "notes_with_values_in_HSE06_unless_they_name_another_method": ["Some of these results are doubtful; see the notes after them."], "band_gap_eV": {"HSE06": 3.21, "DD-r²SCAN": 3.69, "HISS": 4.06, "r²SCAN": 2.36}, "level_above_valence_band_eV": {"HSE06": 0.38, "DD-r²SCAN": 0.44, "HISS": 0.71, "r²SCAN": -0.35}, "distance_between_the_minima_u½Å": {"HSE06": 7.54, "DD-r²SCAN": 7.45, "HISS": 7.37, "r²SCAN": 7.51}, "longest_move_of_an_atom_Å": {"HSE06": 0.74, "DD-r²SCAN": 0.74, "HISS": 0.77, "r²SCAN": 0.72}, "part_of_each_relaxation_energy_from_ions_beyond_the_cell_eV": 0.14, "states": [{"charge": 1, "net_spin_μB": 0, "structure_in_HSE06": "One Cd lies on a 4-fold site of Ga, with 3 N at 2.15 Å and 1 P at 2.66 Å. One P lies 0.74 Å from a 4-fold site of N, with 1 N at 1.86 Å, 3 Ga at 2.19 to 2.25 Å and 1 Cd at 2.66 Å. Those two atoms are 2.66 Å apart. Of the host's other atoms, these have drawn apart: Ga–N from 1.95 to 2.88 Å.", "relaxation_energy_eV": {"HSE06": 0.5, "DD-r²SCAN": 0.43, "HISS": 0.79}, "phonon_energy_meV": {"HSE06": 40, "DD-r²SCAN": 40, "HISS": 44}, "Huang_Rhys_factor": {"HSE06": 10.0, "DD-r²SCAN": 8.9, "HISS": 16.0}}, {"charge": 0, "net_spin_μB": 1, "structure_in_HSE06": "One Cd lies 0.38 Å from a 4-fold site of Ga, with 3 N at 2.12 to 2.13 Å and 1 P at 2.42 Å. One P lies on a 4-fold site of N, with 3 Ga at 2.22 to 2.23 Å and 1 Cd at 2.42 Å. Those two atoms are 2.42 Å apart.", "relaxation_energy_eV": {"HSE06": 2.78, "DD-r²SCAN": 2.96, "HISS": 3.08, "r²SCAN": 2.79}, "phonon_energy_meV": {"HSE06": 35, "DD-r²SCAN": 36, "HISS": 39}, "Huang_Rhys_factor": {"HSE06": 77.0, "DD-r²SCAN": 79.0, "HISS": 77.0}}], "electron_capture": {"reaction": "Cd_Ga–P_N(+1) + e⁻ → Cd_Ga–P_N(0)", "centre": "attractive", "energy_released_eV": {"HSE06": 2.84, "DD-r²SCAN": 3.25, "HISS": 3.35, "r²SCAN": 2.72}, "barrier_rests_on_an_extended_curve_in": "HSE06, DD-r²SCAN and HISS", "barrier_on_the_curves_eV": {"HSE06": 0.0, "DD-r²SCAN": 0.01, "HISS": 0.01}, "emitted_light_eV": {"HSE06": 0.05, "DD-r²SCAN": 0.29, "HISS": 0.27}, "absorbed_light_that_frees_the_carrier_eV": {"DD-r²SCAN": 3.68}, "no_cross_section": "No usable electron–phonon coupling was obtained."}, "hole_capture": {"reaction": "Cd_Ga–P_N(0) + h⁺ → Cd_Ga–P_N(+1)", "centre": "neutral", "energy_released_eV": {"HSE06": 0.38, "DD-r²SCAN": 0.44, "HISS": 0.71, "r²SCAN": -0.35}, "barrier_on_the_curves_eV": {"HSE06": 0.02, "DD-r²SCAN": 0.0, "HISS": 0.01}, "absorbed_light_that_frees_the_carrier_eV": {"HSE06": 3.16, "DD-r²SCAN": 3.4, "HISS": 3.79}, "doubts_on_the_cross_section": "The coupling was taken at a minimum beyond the stretch over which the curves follow one orbital, so it may be another orbital's. A value over 3.2e-14 cm² passes what s-wave scattering allows at 300 K, so it only shows that the capture is very fast.", "direct_multiphonon_cross_section_at_300_K_cm²": {"HSE06": 8.7e-14, "DD-r²SCAN": 1.1e-13, "HISS": 2.5e-13}, "its_range_among_the_hybrids_in_decades": 0.5, "in_HSE06": {"coupling_eV_per_u½Å": 0.023, "coupling_taken_at": "Cd_Ga–P_N(+1)", "Sommerfeld_factor_at_300_K": 1.0, "coefficient_at_300_K_cm³_per_s": 8.7e-07, "cross_section_cm²": {"150 K": 9.7e-14, "450 K": 8.1e-14}, "its_activation_energy_near_300_K_eV": 0.0}}, "agreement_between_methods": {"the_level_lies": {"in the gap's lower half": "HSE06, DD-r²SCAN and HISS", "outside the gap": "r²SCAN"}, "the_lower_barrier_on_the_curves_is": {"neither, within 0.05 eV or both too high": "HSE06, DD-r²SCAN and HISS"}, "the_electron's_capture_is": {"inverted": "HSE06, DD-r²SCAN and HISS"}, "the_hole's_capture_is": {"not inverted": "HSE06 and HISS", "inverted": "DD-r²SCAN"}, "range_of_λ_among_the_hybrids_as_percent_of_its_mean": 17}, "atoms_in_HSE06": {"orbital_that_takes_the_carrier": "By Löwdin's projections at x = 0.43 and one k-point, which can make like atoms differ, it has 42% on P1 (mostly p) and 21% on N1 (mostly p), and 4% on the half of the atoms that is furthest from the defect.", "bonds_and_near_distances_that_change_most_Å_from_+1_to_0": ["N1–P1 1.860 → 3.172", "Ga4–N1 2.875 → 1.941", "Cd1–P1 2.664 → 2.416", "Ga4–N5 1.883 → 1.953", "Ga4–N6 1.879 → 1.946", "Ga1–N1 2.006 → 1.939"], "columns": "atom | place at x = 0, in Å from the defect's middle | move to x = 1, in Å | moments at x = 0 and 1, in μB | Bader charges likewise", "nearest_atoms": ["Cd1 | -1.12 0.59 0.41 | -0.33 0.14 0.11 | 0.00 0.12 | 0.97 0.91", "P1 | 1.12 -0.59 -0.41 | -0.61 0.18 0.12 | 0.00 0.42 | -0.29 -0.84", "N1 | 2.98 -0.53 -0.36 | 0.70 0.18 0.12 | 0.00 0.04 | -1.68 -1.67", "N2 | -1.12 2.60 -0.33 | -0.02 0.04 -0.01 | 0.00 0.06 | -1.64 -1.62", "N3 | -1.12 0.53 2.56 | -0.02 0.01 0.06 | 0.00 0.06 | -1.64 -1.62", "N4 | -2.85 -0.48 -0.32 | -0.11 -0.03 -0.02 | 0.00 0.06 | -1.63 -1.61", "Ga1 | 2.19 0.97 0.70 | 0.07 -0.26 -0.18 | 0.00 0.02 | 1.50 1.53", "Ga2 | 0.45 -2.51 0.51 | -0.04 0.04 0.00 | 0.00 0.02 | 1.53 1.53", "Ga3 | 0.45 -0.36 -2.55 | -0.03 0.01 0.03 | 0.00 0.02 | 1.55 1.54", "Ga4 | 5.43 0.71 0.50 | -0.16 -0.15 -0.10 | 0.00 0.01 | 1.61 1.68", "N5 | 5.21 0.55 2.36 | 0.02 0.00 -0.01 | 0.00 0.00 | -1.67 -1.69", "N6 | 5.20 2.42 -0.24 | 0.03 -0.02 0.00 | 0.00 0.00 | -1.67 -1.69"]}, "curves_in_HSE06": {"columns": "x | Q in u½Å | the cell's energy in eV above its own minimum, of Cd_Ga–P_N(+1) | of Cd_Ga–P_N(0). Brackets mark a point that the curve leaves out, as one charge's electrons are changing their state there or before it, and a dash one that wasn't obtained.", "points": ["-0.34 | -2.57 | 2.687 | –", "-0.28 | -2.09 | 1.458 | (4.467)", "-0.20 | -1.51 | 0.614 | (3.600)", "-0.17 | -1.28 | 0.401 | (3.366)", "0.00 | 0.00 | 0.000 | (2.641)", "0.14 | 1.08 | 0.123 | 2.199", "0.29 | 2.15 | 0.333 | 1.737", "0.43 | 3.23 | 0.492 | 1.278", "0.57 | 4.31 | 0.540 | 0.844", "0.71 | 5.38 | 0.479 | 0.449", "0.86 | 6.46 | 0.375 | 0.135", "1.00 | 7.54 | 0.354 | 0.000", "1.15 | 8.69 | 0.635 | 0.226", "1.24 | 9.35 | 1.058 | 0.637", "1.34 | 10.09 | 1.872 | 1.449", "1.43 | 10.78 | 3.079 | 2.660"]}, "host_crystal": {"primitive_cell_Å": ["3.1839 0.0000 0.0000", "-1.5920 2.7574 0.0000", "0.0000 0.0000 5.1846"], "supercell_matrix": [[3, -1, 1], [-2, -3, 2], [1, -2, -2]], "nearest_image_Å": 12.6, "means_over_directions_in_r²SCAN": {"optical_permittivity": 5.43, "static_permittivity": 9.95, "mean_longitudinal_optical_phonon_meV": 91}, "masses_of_one_band_and_valley_in_HSE06": {"electron": {"density_of_states": 0.2, "harmonic_mean": 0.2}, "hole": {"density_of_states": 1.4, "harmonic_mean": 0.51}}}, "notes_on_the_results": {"notes_with_values_in_HSE06_unless_they_name_another_method": ["Cd_Ga–P_N(+1) is never the lowest charge (a negative U), by at least 0.16 eV: +4 and 0 are equal at 0.53 eV from the valence band's edge.", "In r²SCAN the search's lowest Cd_Ga–P_N(+1) had a net spin of 2 μB, but that method's values here are at HSE06's spin.", "At the other charge's structure Cd_Ga–P_N(+1) has a lower electronic state than the one whose values are given: by 0.06 eV in DD-r²SCAN (net spin 2 μB).", "In HSE06, DD-r²SCAN and HISS the curves leave out one or more points at or between the minima, from where the energy or slope breaks from their trend, so barriers beyond that are less sure.", "In HSE06, DD-r²SCAN and HISS a curve has a hump between the minima, so the straight line is a poor path, and its barriers, phonon energies and cross-sections may be far off.", "In r²SCAN the level lies outside the gap, so one of the two charges would give up its carrier to a band.", "In r²SCAN the two states didn't keep one localised orbital and their own minima along the line, so there are no curves."]}, "run_times": ["HSE06 relaxation and search for lower electronic states in our DFT code, 3 runs (156 atoms): 20 to 29 s each on one H100.", "HSE06 in our DFT code: both charges' relaxations, the points of both curves, and the searches for lower electronic states (156 atoms): 254 s on one H100.", "HSE06 relaxation of the perfect supercell, and band edges in the primitive cell, in our DFT code (156 atoms): 19 s on one H200.", "HSE06 electron–phonon couplings with the band edges in our DFT code (156 atoms): 125 s on one H100.", "DD-r²SCAN in our DFT code: both charges' relaxations, the points of both curves, and the searches for lower electronic states (156 atoms): 293 s on one H100.", "DD-r²SCAN relaxation of the perfect supercell, and band edges in the primitive cell, in our DFT code (156 atoms): 17 s on one H200.", "HISS in our DFT code: both charges' relaxations, the points of both curves, and the searches for lower electronic states (156 atoms): 313 s on one H100.", "HISS relaxation of the perfect supercell, and band edges in the primitive cell, in our DFT code (156 atoms): 28 s on one H200.", "r²SCAN in our DFT code: both charges' relaxations, the points of both curves, and the searches for lower electronic states (156 atoms): 929 s on 32 vCPUs (AMD EPYC 9755).", "r²SCAN relaxation of the perfect supercell, and band edges in the primitive cell, in our DFT code (156 atoms): 12 s on one H200."]}